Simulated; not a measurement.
{"formula": "LaY2", "space_group": "P-3m1", "property": "electric field gradients and quadrupole couplings", "method": {"name": "r²SCAN", "program": "dft", "known_error": "In our tests on 74 crystals, none a known magnet or with a U, 83 quadrupole couplings lay typically 10% from the measured ones, but small ones can be far off, and in four salts with nearly degenerate d orbitals Fe's Mössbauer splittings were mostly 1.6 to 3 times too large."}, "notes": ["The gradients are for atoms at rest. Vzz is the tensor's principal value of largest size. A coupling is the size of eQVzz/h, for the isotope's tabulated quadrupole moment Q (Stone, IAEA, INDC(NDS)-0833, 2021)."], "caution": "Some of these results are doubtful; see the notes after them.", "values": {"sites": {"La": {"Vzz_1e21_V_per_m2": -4.19, "asymmetry": 0.11, "Vzz_axis": "at 86° to its shortest bond (to La)", "isotope": "139La", "quadrupole_coupling_size_MHz": 20.9, "highest_NQR_line_MHz": 4.47}, "Y": {"Vzz_1e21_V_per_m2": 1.6, "asymmetry": 0.18}}}, "structure": {"cell": {"a": 3.661, "c": 9.033}, "sites": [["La", "1a", 0, 0, 0], ["Y", "2d", "1/3", "2/3", 0.3358]], "relaxed_in": "r²SCAN", "starting_structure": "a calculated one from the Alexandria database"}, "ground_state": {"method": "r²SCAN", "program": "dft", "energy_above_hull_meV_per_atom": 37, "magnetic_order": "antiferromagnetic", "kind_of_order_is_decided_in_this_method": false}, "notes_on_the_results": {"notes": ["The run for the nuclei lost most of the crystal's weak moments, so its values aren't those of the magnetic state.", "At Y, a coarser mesh of k-points may change the gradient by up to a quarter, or by 0.04 × 10²¹ V/m² where it is small.", "The remaining notes are on the crystal's structure and ground state.", "The magnetic order is undecided, since the lowest states are too close to rank with confidence. DFT often gives a metal weak moments that the real one lacks, so this one's may not be real.", "In its magnetic order, a distortion strains the crystal by up to 1.4% and shifts atoms by up to 0.02 Å, which is averaged out in the structure that is given."]}, "run_times": {"this_property": ["r²SCAN single point with electric field gradients, 2 runs (6 atoms, spin-polarised): 1.7 min (972 k-points) and 5.4 min (2,112 k-points) on 16 vCPUs (AMD EPYC)."]}}